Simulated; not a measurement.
{"formula": "Ga2SeS2", "space_group": "I4_1md", "property": "effective masses", "method": {"name": "r²SCAN+rVV10 without spin–orbit coupling or phonons, as the bare bands' conductivity masses, averaged over each edge's carriers at 300 K", "program": "The DFT code and BoltzTraP2 26.3.1", "known_error": "In our tests against HSE06 with spin–orbit coupling, r²SCAN's mean masses were 8% off for the electrons of 12 semiconductors and 13% off for the holes of nine, which were mostly too light."}, "notes": ["A carrier's mass is the harmonic mean over directions.", "The distance to the next band is the least at one k-point, among the states within 0.1 eV of the edge.", "Spin–orbit coupling splits a degenerate valence top, and can make the holes' density-of-states mass lighter.", "Coordinates of k are in the reciprocal axes of the conventional cell.", "The remaining notes are on the crystal's structure and ground state.", "The gap in r²SCAN+rVV10 is typically 20 to 30% too narrow, by our tests."], "caution": "Some of these results are doubtful; see the notes after them.", "values": {"electron_mass_mₑ": 0.5, "electron_masses_by_direction_mₑ": {"in the ab plane": 0.48, "along c": 0.54}, "electron_density_of_states_mass_mₑ": 1.3, "effective_density_of_conduction_states_at_300_K_per_cm3": 3.6e+19, "conduction_bottom_at": "zone-boundary point k = (0.5, 0, 0.5)", "distance_to_the_next_conduction_band_eV": 0.15, "hole_mass_mₑ": 2.1, "hole_masses_by_direction_mₑ": {"in the ab plane": 1.9, "along c": 2.6}, "hole_density_of_states_mass_mₑ": 3.4, "effective_density_of_valence_states_at_300_K_per_cm3": 1.5e+20, "valence_top_at": "Γ", "distance_to_the_next_valence_band_eV": 0.0}, "structure": {"cell": {"a": 6.854, "c": 10.354}, "sites": [["Ga", "8b", 0, 0.2292, 0], ["Se", "4a", 0, 0, 0.6108], ["S", "8b", 0, 0.252, 0.2198]], "relaxed_in": "r²SCAN+rVV10", "starting_structure": "a calculated one from the Open Quantum Materials Database"}, "ground_state": {"method": "r²SCAN+rVV10", "program": "dft", "energy_above_hull_meV_per_atom": 9, "magnetic_order": "none"}, "notes_on_the_results": {"notes": ["Two bands meet at the valence top.", "HSE06 puts the conduction bottom at Γ, so the electrons' masses may differ from these."]}, "run_times": {"this_property": ["r²SCAN+rVV10 single point with band energies (10 atoms, 75 k-points, bands at 27 k-points): 14 s on 4 vCPUs (AMD EPYC).", "r²SCAN+rVV10 single point with band energies, 5 runs (10 atoms, 75 k-points): from 11 s (bands at 93 k-points) to 26 s (bands at 320 k-points) on 16 vCPUs (AMD EPYC), summing to 1.8 min.", "BoltzTraP2, band interpolation and Boltzmann transport (10 atoms, 5 bands, 497 irreducible k-points): 14 s on 4 vCPUs (AMD EPYC).", "Together these used 30 vCPU-minutes."]}}